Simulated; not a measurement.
{"formula": "Y2As4O9", "space_group": "P-1", "property": "spin–orbit splittings at the band edges", "method": {"name": "r²SCAN with spin–orbit coupling", "program": "dft", "known_error": "In our tests on 11 semiconductors with no atom heavier than tellurium, r²SCAN's split-off energies were typically 5% under the measured ones (in Carrier and Wei, arXiv:cond-mat/0403409), while its gaps are usually too narrow, and its spin splittings have had only one test against measurement (Sakano et al., arXiv:1205.3005)."}, "notes": ["The bands, and so the gap, were made self-consistent with spin–orbit coupling, with no atom moved.", "The crystal has an inversion, which with time reversal keeps every level twofold, so no band's spins are split.", "Coordinates of k are in the reciprocal axes of the conventional cell.", "The remaining notes are on the crystal's structure and ground state.", "The gap in r²SCAN is typically 20 to 30% too narrow, by our tests."], "values": {"r²SCAN_gap_without_the_coupling_eV": 3.6, "r²SCAN_gap_with_the_coupling_eV": 3.6, "valence_top_at": "near k = (0.35, 0, 0.1)", "conduction_bottom_at": "Γ", "valence_spin_splitting_meV": 0, "valence_spin_splitting_coefficient_α_eV_Å": 0, "conduction_spin_splitting_meV": 0, "conduction_spin_splitting_coefficient_α_eV_Å": 0}, "structure": {"cell": {"a": 6.7, "b": 7.444, "c": 9.613, "alpha": 95.73, "beta": 104.07, "gamma": 104.51}, "sites": [["Y", "2i", 0.2224, 0.0318, 0.409], ["Y", "2i", 0.2565, 0.5594, 0.3813], ["As", "2i", 0.1849, 0.2714, 0.0715], ["As", "2i", 0.2433, 0.4177, 0.7112], ["As", "2i", 0.3077, 0.8525, 0.7047], ["As", "2i", 0.3212, 0.743, 0.0846], ["O", "2i", 0.014, 0.729, 0.3332], ["O", "2i", 0.1001, 0.829, 0.0004], ["O", "2i", 0.1249, 0.6041, 0.645], ["O", "2i", 0.1274, 0.966, 0.6232], ["O", "2i", 0.1774, 0.5156, 0.1223], ["O", "2i", 0.2189, 0.247, 0.2528], ["O", "2i", 0.3427, 0.3743, 0.559], ["O", "2i", 0.3745, 0.8426, 0.2644], ["O", "2i", 0.4103, 0.8296, 0.5505]], "relaxed_in": "r²SCAN", "starting_structure": "a guess, made by putting other elements into another crystal's structure, and relaxing or resizing it with learned potentials"}, "ground_state": {"method": "r²SCAN", "program": "dft", "energy_above_hull_meV_per_atom": 8, "magnetic_order": "none"}, "notes_on_the_results": {"notes": ["Without the coupling, neither edge is a threefold level that lies clear of the other bands, so no split-off energy is given."]}, "run_times": {"this_property": ["r²SCAN+SOC single point with band energies (30 atoms, 24 k-points, with a search for the band edges over many further k-points): 31 s on 16 vCPUs (AMD EPYC)."]}}